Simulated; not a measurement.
{"formula": "Ba2BiInO6", "space_group": "Fm-3m", "property": "surface energy and work function", "of": {"face": "(1 1 1)", "termination": "half a plane of In, with BaO3 at 1.23 Å beneath it as cut"}, "method": {"name": "r²SCAN on a slab", "program": "dft"}, "notes": ["The cut leaves half of one plane on each side, and a face that ends in a whole plane can have very different values.", "The cut breaks 19.3 Ba–O (2.99 Å) and 9.7 In–O (2.14 Å) bonds per nm², for the two new faces together.", "The slab is bare and stoichiometric. A learned potential (PET-OMat) chose its cut and starting positions, from which r²SCAN relaxed it, with its middle held.", "The values leave out spin–orbit coupling.", "The remaining notes are on the crystal's structure and ground state.", "The ground state's two gaps alone don't show whether spin–orbit coupling has inverted the bands.", "The gap of an oxide of Zn, Cd, In or tetravalent Sn in r²SCAN is often half the real one."], "caution": "Some of these results are doubtful; see the notes after them.", "structure": {"cell": {"a": 8.463}, "sites": [["Ba", "8c", 0.25, 0.25, 0.25], ["Bi", "4a", 0, 0, 0], ["In", "4b", 0.5, 0.5, 0.5], ["O", "24e", 0.247, 0, 0]], "relaxed_in": "r²SCAN", "starting_structure": "a calculated one from the Materials Cloud three-dimensional crystals database, as copied in the data set Massive Atomic Diversity", "slab": {"atoms": 60, "thickness_A": 14.7, "surface_cell": {"a": 5.98, "b": 10.37, "gamma": 90.0}}}, "values": {"surface_energy_J_per_m2": null, "work_function_eV": null}, "ground_state": {"method": "r²SCAN", "program": "dft", "energy_above_hull_meV_per_atom": 0, "magnetic_order": "none"}, "notes_on_the_results": {"notes": ["More than 3.5 Å below the face, neighbouring atoms move 0.6 Å against each other as the slab relaxes, so it may no longer be a piece of this crystal. So its figures are unreliable, and none is given as a value."], "on_the_method": {"known_error": "None applies, since it gives no value."}}, "run_times": {"this_property": ["The learned potential PET-OMat, first guess at the structure, which DFT may not use (10 atoms): 12 s on 4 vCPUs (Intel Xeon).", "The learned potential PET-OMat, screening and relaxations of candidate slabs, 3 runs (at most 112 atoms): from 87 s (1 face) to 5.8 min (8 faces) on 16 vCPUs, summing to 11 min.", "r²SCAN relaxation in a fixed cell, 4 runs (cell with vacuum): from 23 s (30 atoms, 49 k-points, 5 steps) to 1.8 min (60 atoms, 28 k-points, 7 steps) on 16 vCPUs (AMD EPYC), summing to 4.4 min.", "r²SCAN single point, 5 runs: from 34 s (30 atoms, 100 k-points, cell with vacuum) to 1.9 min (60 atoms, 60 k-points, cell with vacuum) on 16 vCPUs (AMD EPYC), summing to 6.4 min.", "r²SCAN single point, 2 runs (10 atoms): 1.8 min (1,600 k-points) and 3.0 min (1,540 k-points) on 4 vCPUs (AMD EPYC).", "r²SCAN single point with band energies (40 atoms, 70 k-points, bands at 22 k-points, cell with vacuum): 85 s on 16 vCPUs (Intel Xeon).", "Together these used 6.5 vCPU-hours.", "These runs were for 4 cuts of its faces together."]}}